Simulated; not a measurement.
{"formula": "Cs2Li14Pb3O14", "space_group": "Immm", "property": "refractive index and optical absorption", "method": {"name": "r²SCAN by independent particles, moved to HSE06's gap, without excitons, local fields, phonons or spin–orbit coupling", "program": "dft", "known_error": "In our tests on 54 crystals with direct gaps over 1.2 eV, it missed the refractive index measured below the gap by 3% on average, while Abbe numbers were about a quarter too high, and absorption near the edge was often only half the measured."}, "notes": ["If p, d or f levels of Pb form a band edge, spin–orbit coupling mixes them, which can shrink the spread between polarisations.", "The onsets share the error of HSE06's gap. In our tests on 150 semiconductors to which it gave 1 to 4 eV, HSE06 missed the measured gap by 0.3 eV on average, and was up to about 1 eV too narrow in ionic ones.", "The remaining notes are on the crystal's structure and ground state.", "The gap in r²SCAN is typically 20 to 30% too narrow, by our tests."], "structure": {"cell": {"a": 7.323, "b": 7.994, "c": 12.95}, "sites": [["Cs", "4e", 0.2665, 0, 0], ["Li", "4g", 0, 0.3432, 0], ["Li", "8l", 0, 0.3543, 0.2683], ["Li", "16o", 0.2273, 0.3451, 0.1352], ["Pb", "2c", 0.5, 0.5, 0], ["Pb", "4i", 0, 0, 0.2298], ["O", "4f", 0.2056, 0.5, 0], ["O", "8l", 0, 0.1847, 0.3722], ["O", "8l", 0, 0.2208, 0.1318], ["O", "8m", 0.2908, 0, 0.2506]], "relaxed_in": "r²SCAN", "starting_structure": "a calculated one from the Materials Cloud three-dimensional crystals database, as copied in the data set Massive Atomic Diversity"}, "values": {"refractive_index_at_long_wavelengths": 1.89, "electronic_permittivity": 3.57, "refractive_index_at_589_nm": 1.94, "refractive_index_at_589_nm_by_polarisation": {"along a": 1.97, "along b": 1.94, "along c": 1.93}, "birefringence_at_long_wavelengths": 0.035, "birefringence_at_589_nm": 0.04, "abbe_number": 21, "onset_of_direct_absorption_at_1_per_μm_eV": 3.63, "onset_above_band_gap_eV": 0.24, "onset_of_direct_absorption_at_10_per_μm_eV": 4.08, "direct_absorption_at_589_nm_per_μm": 0, "efficiency_of_an_ideal_solar_cell_0.5_μm_thick_by_direct_absorption_percent": 0.7}, "ground_state": {"method": "r²SCAN", "program": "dft", "energy_above_hull_meV_per_atom": 0, "magnetic_order": "none"}, "notes_on_the_results": {"notes": ["Every transition is moved up by 0.98 eV, which makes the least direct gap 3.59 eV, as in HSE06. The band gap in HSE06 is 3.39 eV, and without phonons nothing is absorbed between the two.", "The transition across r²SCAN's least direct gap, at Γ, is allowed: its Kane energy 2|p|²/m is 1.00 eV, as a mean over polarisations (0.00 along a, 0.00 along b and 3.0 along c). That is summed over the 2 transitions within about 0.03 eV of the lowest. Another strong transition lies only 0.12 eV higher, and isn't counted.", "Some polarisation reaches 1 per μm at 3.59 eV, and at 3.86 eV all of them do, a spread of 0.27 eV. By axis, it is first reached at 3.86 eV along a, 3.69 eV along b and 3.59 eV along c.", "Up to 11 eV, the mean ε₂, smoothed, has peaks of 2.4 at 5.2 eV, 3.9 at 8.2 eV and 3.7 at 9.5 eV."]}, "run_times": {"this_property": ["HSE06 single point with band energies (33 atoms, 32 k-points, bands at 4 k-points): 43 s on 16 vCPUs (AMD EPYC).", "r²SCAN single point with independent-particle optics, 2 runs (33 atoms, 48 k-points): 29 s (1 k-point for the optics, 49 empty bands) and 9.8 min (87 empty bands) on 4 vCPUs (AMD EPYC).", "Together these used 52 vCPU-minutes."]}}